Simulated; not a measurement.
{"formula": "RbNaVI6", "space_group": "P312", "property": "relaxed structure and formation energy", "method": {"name": "r²SCAN+U+rVV10 (U = 1 eV on V)", "program": "dft", "known_error": "On oxides and halides with a U in our tests, it missed measured formation enthalpies by 0.03 eV per atom and volumes by 2% on average. Its competing phases and elements may have used any of our builds. Put on one zero, their energies agreed within 0.13 meV per atom in nine of ten, but about one magnetic run in fifty ended in another state."}, "notes": ["A learned potential took the relaxation's first steps, and DFT finished it. No distortion of lower symmetry was looked for, except any that an order of spins or orbitals brings, so the crystal may be unstable against one.", "The values with spin–orbit coupling rest on a further run, with no atom moved and the spins started along c. All the others leave it out.", "The hull is built from a list of measured and predicted phases of these elements, in the same method. Most of those were relaxed by a learned potential and then loosely by DFT, which in a few left the potential's cell as it was.", "The energies of the metals with a U, and of O₂, F₂ and Cl₂, each have a shift that is fitted to measured formation enthalpies.", "The formation energy is relative to bcc Rb, bcc Na, V's fitted energy and solid I₂.", "Our list of phases has no other structure of this formula, so none was compared.", "Its gap is called direct or indirect in the zone of the magnetic cell, which is twice as large as the crystal's primitive cell and folds its bands.", "Its band edges weren't searched for again with spin–orbit coupling, so its gap with that may be too wide. Its two gaps alone don't show whether spin–orbit coupling has inverted the bands.", "In our tests on five chlorides and bromides, the gap in r²SCAN with a U was up to 1.5 eV too narrow.", "With spin–orbit coupling a gap in r²SCAN+U+rVV10 is usually too narrow, unless the bands are inverted, so it needn't be nearer the real one than the gap without.", "r²SCAN+U+rVV10 can choose the wrong magnetic order, or give one to a crystal that really has none."], "caution": "Some of these results are doubtful; see the notes after them.", "structure": {"cell": {"a": 7.772, "c": 7.269}, "sites": [["Rb", "1a", 0, 0, 0], ["Na", "1d", "1/3", "2/3", 0.5], ["V", "1f", "2/3", "1/3", 0.5], ["I", "6l", 0.3956, 0.0366, 0.7221]], "relaxed_in": "r²SCAN+U+rVV10 (U = 1 eV on V)", "before_relaxation": {"source": "a calculated one from the Alexandria database", "space_group": "P312", "cell": {"a": 7.9, "c": 7.728}, "sites": [["Rb", "1a", 0, 0, 0], ["Na", "1d", "1/3", "2/3", 0.5], ["V", "1f", "2/3", "1/3", 0.5], ["I", "6l", 0.3945, 0.043, 0.7072]]}}, "values": {"formation_energy_eV_per_atom": -0.822, "energy_above_hull_meV_per_atom": 165, "band_gap_eV": 0.43, "gap_is_direct": false, "least_direct_gap_eV": 0.48, "density_g_per_cm3": 4.02, "volume_Å3_per_atom": 42.25, "magnetic_order": "antiferromagnetic", "kind_of_order_is_decided_in_this_method": true, "net_moment_μB_per_formula_unit": 0.0, "formation_energy_with_spin_orbit_eV_per_atom": -0.816, "band_gap_with_spin_orbit_eV": 0.19, "dimensions_of_bonding": 3, "is_polar": false, "nearest_neighbours_Å": {"V–I": 2.74, "Na–I": 3.12, "Rb–I": 3.57}, "neighbours": {"Rb": "6 I at 3.57 Å [RbI₆ octahedron, angles 84 to 95°]", "Na": "6 I at 3.12 Å [NaI₆ octahedron, angles 74 to 97°]", "V": "6 I at 2.74 Å [VI₆ octahedron, angles 86 to 96°]", "I": "1 V at 2.74 Å, 1 Na at 3.12 Å and 1 Rb at 3.57 Å"}, "lowest_mixture_of_other_formulas": [{"formula": "RbI3", "space_group": "Pnma", "share_of_atoms": 0.444, "formation_energy_eV_per_atom": -0.905, "structure_is_from": "the Materials Project"}, {"formula": "VI2", "space_group": "P-3m1", "share_of_atoms": 0.333, "formation_energy_eV_per_atom": -0.774, "structure_is_from": "the Materials Project"}, {"formula": "NaI", "space_group": "Fm-3m", "share_of_atoms": 0.222, "formation_energy_eV_per_atom": -1.472, "structure_is_from": "the Materials Project"}], "energy_above_that_mixture_meV_per_atom": 165}, "notes_on_the_results": {"notes": ["Through its 6 I, Na shares edges with 3 V. Through its 6 I, V shares edges with 3 Na. That count leaves out Rb.", "Occupations of the d shells' natural orbitals, out of 1 for each spin, with U = 1 eV on V: V, majority 0.99, 0.52 × 2, 0.26 × 2 and minority 0.33 × 2, 0.11 × 2, 0.08.", "The electrons with a U may settle in several states, and this is the lowest that a search found in this cell."]}, "run_times": {"relaxation_and_ground_state": ["The learned potential PET-OMat, first guess at the structure, which DFT may not use (9 atoms): 8 s on 4 vCPUs (AMD EPYC).", "r²SCAN+U+rVV10 single point, 14 runs: from 6 s (9 atoms, 4×4×4 k-mesh, light settings) to 33 s (18 atoms, 12 k-points, spin-polarised, light settings) on 4 vCPUs (AMD EPYC), summing to 4.8 min.", "r²SCAN+U+rVV10 single point, 4 runs (spin-polarised): from 13 s (18 atoms, 32 k-points, light settings) to 23 s (9 atoms, 192 k-points) on 16 vCPUs (Intel Xeon), summing to 73 s.", "r²SCAN+U+rVV10 search for the lowest filling of the orbitals, 2 runs (spin-polarised, light settings): 28 s (18 atoms, 4 k-points) and 2.2 min (9 atoms, 2×2×2 k-mesh) on 4 vCPUs (AMD EPYC).", "r²SCAN+U+rVV10 relaxation, 4 runs (spin-polarised): from 10 s (9 atoms, 5×5×5 k-mesh, 2 steps) to 37 s (18 atoms, 75 k-points, 2 steps) on 16 vCPUs, summing to 1.7 min.", "r²SCAN+U+rVV10 single point with band energies, 3 runs (18 atoms, spin-polarised): from 28 s (32 k-points, bands at 11 k-points) to 62 s (75 k-points, bands at 40 k-points) on 16 vCPUs, summing to 2.2 min.", "r²SCAN+U+rVV10+SOC single point with band energies (18 atoms, 32 k-points, bands at 11 k-points): 67 s on 16 vCPUs (Intel Xeon).", "Together these used 2.2 vCPU-hours."]}}